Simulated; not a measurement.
{"formula": "LaSc2Ag", "space_group": "P4/mmm", "property": "plasma frequency and Fermi velocity", "method": {"name": "r²SCAN", "program": "The DFT code and BoltzTraP2 26.3.1", "known_error": "In our tests on 28 metals, its plasma frequencies missed the measured ones by 13% in the median and were mostly too high, most of all in the magnets Fe and FeSn, at 1.7 and 2.6 times the measured."}, "notes": ["BoltzTraP2 interpolated the bands from 266 irreducible k-points. The sums over the Fermi surface are at 300 K, without spin–orbit coupling. The plasma frequency is Drude's, unscreened. All electrons are taken to have one mean free path λ, which isn't calculated. Correlations that make electrons heavier are left out.", "These are the figures of the magnetic order that is given, and can change much with that order."], "caution": "The crystal's structure or ground state is in some doubt; see the notes after the results.", "structure": {"cell": {"a": 3.488, "c": 8.312}, "sites": [["La", "1a", 0, 0, 0], ["Sc", "2h", 0.5, 0.5, 0.3008], ["Ag", "1b", 0, 0, 0.5]], "relaxed_in": "r²SCAN", "starting_structure": "a calculated one from the Alexandria database"}, "values": {"plasma_frequency_eV": 3.36, "rms_fermi_velocity_1e5_m_per_s": 3.27, "resistivity_times_mean_free_path_1e-16_ohm_m2": 15.9, "lowest_plasma_frequency_eV": 1.54, "highest_plasma_frequency_eV": 3.96, "resistivity_times_mean_free_path_along_best_axis_1e-16_ohm_m2": 12.0, "resistivity_times_mean_free_path_along_worst_axis_1e-16_ohm_m2": 45.4}, "ground_state": {"method": "r²SCAN", "program": "dft", "energy_above_hull_meV_per_atom": 60, "magnetic_order": "antiferromagnetic"}, "notes_on_the_results": {"notes": ["The plasma frequency is 3.96 eV in the ab plane and 1.54 along c, with a root mean square of 3.36. On their own k-mesh, these sums have 1.02 states per eV and atom at the Fermi level.", "The resistivity times λ is 12.0 × 10⁻¹⁶ Ω m² in the ab plane and 45.4 along c, with a harmonic mean of 15.9.", "The remaining notes are on the crystal's structure and ground state.", "DFT often gives a metal weak moments that the real one lacks, so this one's may not be real."]}, "run_times": {"this_property": ["r²SCAN single point with band energies, 5 runs (8 atoms, 400 k-points, spin-polarised): from 18 s (bands at 56 k-points) to 49 s (bands at 320 k-points) on 16 vCPUs (AMD EPYC), summing to 2.8 min.", "BoltzTraP2, band interpolation and Boltzmann transport, 3 runs (8 atoms, 18 bands): from 6 s (56 irreducible k-points) to 7 s (266 irreducible k-points) on 4 vCPUs (AMD EPYC), summing to 19 s.", "Together these used 46 vCPU-minutes."]}}